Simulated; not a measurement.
{"formula": "KTi5S8", "space_group": "C2/m", "property": "plasma frequency and Fermi velocity", "method": {"name": "r²SCAN", "program": "The DFT code and BoltzTraP2 26.3.1", "known_error": "In our tests on 28 metals, its plasma frequencies missed the measured ones by 13% in the median and were mostly too high, most of all in the magnets Fe and FeSn, at 1.7 and 2.6 times the measured."}, "notes": ["BoltzTraP2 interpolated the bands from 334 irreducible k-points. The sums over the Fermi surface are at 300 K, without spin–orbit coupling. The plasma frequency is Drude's, unscreened. All electrons are taken to have one mean free path λ, which isn't calculated. Correlations that make electrons heavier are left out.", "These are the figures of the magnetic order that is given, and can change much with that order.", "The remaining notes are on the crystal's structure and ground state.", "Without a U, r²SCAN can turn an insulating sulfide or selenide with moments into a metal, as r²SCAN did GaV₄S₈ in our tests, though most such metals had no gap in HSE06 either.", "r²SCAN can give a metal moments that are too large, or that the real one lacks, and can choose the wrong order."], "structure": {"cell": {"a": 17.78, "b": 3.46, "c": 8.898, "beta": 104.83}, "sites": [["K", "2a", 0, 0, 0], ["Ti", "2d", 0, 0.5, 0.5], ["Ti", "4i", 0.1636, 0, 0.4916], ["Ti", "4i", 0.2069, 0, 0.8504], ["S", "4i", 0.0761, 0, 0.6623], ["S", "4i", 0.2583, 0, 0.3316], ["S", "4i", 0.3381, 0, 0.0046], ["S", "4i", 0.4122, 0, 0.6727]], "relaxed_in": "r²SCAN", "starting_structure": "a calculated one, made by putting other elements into a structure from the Materials Project or the Crystallography Open Database and relaxing it with the learned potential PET-OMat"}, "values": {"plasma_frequency_eV": 1.13, "rms_fermi_velocity_1e5_m_per_s": 1.71, "resistivity_times_mean_free_path_1e-16_ohm_m2": 71.0, "lowest_plasma_frequency_eV": 0.81, "highest_plasma_frequency_eV": 1.5, "resistivity_times_mean_free_path_along_best_axis_1e-16_ohm_m2": 41.7, "resistivity_times_mean_free_path_along_worst_axis_1e-16_ohm_m2": 129}, "ground_state": {"method": "r²SCAN", "program": "dft", "energy_above_hull_meV_per_atom": 2, "magnetic_order": "antiferromagnetic"}, "notes_on_the_results": {"notes": ["The plasma frequency is 1.50 eV along b, 0.95 at 15° from the normal to the bc plane and 0.81 at 15° from c, with a root mean square of 1.13. On their own k-mesh, these sums have 0.31 states per eV and atom at the Fermi level.", "The resistivity times λ is 41.7 × 10⁻¹⁶ Ω m² along b, 95.1 at 15° from the normal to the bc plane and 129 at 15° from c, with a harmonic mean of 71.0."]}, "run_times": {"this_property": ["r²SCAN single point with band energies, 5 runs (28 atoms, 225 k-points, spin-polarised): from 1.9 min (bands at 111 k-points) to 5.2 min (bands at 320 k-points) on 16 vCPUs (Intel Xeon), summing to 16 min.", "BoltzTraP2, band interpolation and Boltzmann transport, 3 runs (28 atoms): from 3 s (24 bands, 56 irreducible k-points) to 5 s (26 bands, 334 irreducible k-points) on 4 vCPUs (AMD EPYC), summing to 11 s.", "Together these used 4.2 vCPU-hours."]}}